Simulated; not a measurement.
{"formula": "Na3LaTi2Nb2O12", "space_group": "C2", "property": "refractive index and optical absorption", "method": {"name": "r²SCAN by independent particles, moved to HSE06's gap, without excitons, local fields, phonons or spin–orbit coupling", "program": "dft", "known_error": "In our tests on 54 crystals with direct gaps over 1.2 eV, it missed the refractive index measured below the gap by 3% on average, while Abbe numbers were about a quarter too high, and absorption near the edge was often only half the measured."}, "notes": ["r²SCAN misplaces the f levels of La, so the transitions from or to them are unreliable.", "The onsets share the error of HSE06's gap. In our tests on 25 oxides of early transition metals to which it gave 2 to 4 eV, HSE06 missed the measured gap, mostly an edge of absorption, by 0.4 eV on average, and was usually too wide.", "The remaining notes are on the crystal's structure and ground state.", "The gap in r²SCAN is typically 20 to 30% too narrow, by our tests."], "values": {"refractive_index_at_long_wavelengths": 2.17, "electronic_permittivity": 4.7, "refractive_index_at_589_nm": 2.24, "refractive_index_at_589_nm_by_polarisation": {"at 10° from a": 2.23, "along b": 2.24, "at 10° from c": 2.26}, "birefringence_at_long_wavelengths": 0.026, "birefringence_at_589_nm": 0.029, "abbe_number": 22, "onset_of_direct_absorption_at_1_per_μm_eV": 4.17, "onset_above_band_gap_eV": 0.51, "onset_of_direct_absorption_at_10_per_μm_eV": 4.43, "direct_absorption_at_589_nm_per_μm": 0, "efficiency_of_an_ideal_solar_cell_0.5_μm_thick_by_direct_absorption_percent": 0.1}, "structure": {"cell": {"a": 7.685, "b": 7.943, "c": 7.782, "beta": 90.14}, "sites": [["Na", "2a", 0, 0, 0], ["Na", "2a", 0, 0.4735, 0], ["Na", "2b", 0, 0.4676, 0.5], ["La", "2b", 0, 0.9815, 0.5], ["Ti", "4c", 0.2467, 0.7306, 0.7491], ["Nb", "4c", 0.2466, 0.7341, 0.2391], ["O", "4c", 0.0005, 0.2176, 0.2887], ["O", "4c", 0.0023, 0.7948, 0.7755], ["O", "4c", 0.2179, 0.5023, 0.2571], ["O", "4c", 0.2146, 0.2473, 0.0029], ["O", "4c", 0.2215, 0.5039, 0.7412], ["O", "4c", 0.2173, 0.7581, 0.5015]], "relaxed_in": "r²SCAN", "starting_structure": "a calculated one from the Alexandria database"}, "ground_state": {"method": "r²SCAN", "program": "dft", "energy_above_hull_meV_per_atom": 16, "magnetic_order": "none"}, "notes_on_the_results": {"notes": ["Every transition is moved up by 1.05 eV, which makes the least direct gap 3.66 eV, as in HSE06. That is also its band gap, to within 0.02 eV.", "The transition across r²SCAN's least direct gap, at Γ, is weak: its Kane energy 2|p|²/m is 0.04 eV, as a mean over polarisations. The first transition at that point whose mean Kane energy is 1 eV or more lies 0.70 eV higher.", "Direct absorption that is under 1 per μm, but can still matter in a thick piece, begins at the least direct gap of 3.66 eV.", "Some polarisation reaches 1 per μm at 4.07 eV, and at 4.41 eV all of them do, a spread of 0.34 eV. The first polarisation lies at 35° from a and the last along b, 90° apart.", "Up to 11 eV, the mean ε₂, smoothed by 0.1 eV, has a peak of 8.4 at 6.3 eV."]}, "run_times": {"this_property": ["HSE06 single point with band energies (20 atoms, 45 k-points, bands at 6 k-points): 51 s on 16 vCPUs (Intel Xeon).", "r²SCAN single point with independent-particle optics (20 atoms, 64 k-points, 167 bands, k·p interpolation between the k-points): 2.2 min on 4 vCPUs (Intel Xeon).", "r²SCAN single point with independent-particle optics (20 atoms, 64 k-points, 1 k-point for the optics, 63 empty bands): 40 s on 4 vCPUs (AMD EPYC).", "Together these used 25 vCPU-minutes."]}}